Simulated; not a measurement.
{"formula": "CaLaMnCrO6", "space_group": "Pc", "property": "band gap", "method": {"name": "HSE06, without phonons or spin–orbit coupling", "program": "dft", "known_error": "In our tests on 44 magnetic insulators of 3d metals, HSE06 missed the measured gap, mostly an edge of absorption, by 0.7 eV on average, and was usually too wide."}, "notes": ["The least direct gap is taken within one spin.", "Excitations within a partly filled d shell can absorb light far below this gap.", "Coordinates of k are in the reciprocal axes of the conventional cell.", "The remaining notes are on the crystal's structure and ground state.", "r²SCAN+U can choose the wrong magnetic order, or give one to a crystal that really has none."], "structure": {"cell": {"a": 5.394, "b": 5.393, "c": 9.325, "beta": 125.25}, "sites": [["Ca", "2a", 0, 0.2159, 0], ["La", "2a", 0.4893, 0.2708, 0.4999], ["Mn", "2a", 0.2432, 0.2505, 0.7503], ["Cr", "2a", 0.7423, 0.2512, 0.2494], ["O", "2a", 0.0563, 0.0229, 0.281], ["O", "2a", 0.4163, 0.4718, 0.2129], ["O", "2a", 0.4834, 0.0313, 0.7189], ["O", "2a", 0.5579, 0.2579, 0.9945], ["O", "2a", 0.9393, 0.2373, 0.505], ["O", "2a", 1.0018, 0.4616, 0.7867]], "relaxed_in": "r²SCAN+U (U = 1.7 eV on Mn and 1 eV on Cr)", "starting_structure": "a calculated one from the Alexandria database"}, "values": {"band_gap_eV": 2.54, "gap_type": "between opposite spins", "valence_top_at": "zone-boundary point k = (0.5, 0.5, −0.5)", "conduction_bottom_at": "Γ", "least_direct_gap_eV": 3.27, "least_direct_gap_at": "zone-boundary point k = (0.5, 0.5, −0.5)", "sizes_of_the_largest_moments_within_atomic_spheres_μB": {"Mn": 2.55, "Cr": 2.4}}, "ground_state": {"method": "r²SCAN+U", "program": "dft", "energy_above_hull_meV_per_atom": 0, "band_gap_eV": 1.26, "magnetic_order": "ferrimagnetic"}, "notes_on_the_results": {"notes": ["The valence top is in the spin of the negative moments, and the conduction bottom in the other."]}, "run_times": {"this_property": ["HSE06 single point with band energies (20 atoms, 32 k-points, bands at 2 k-points, spin-polarised): 88 s on 16 vCPUs (AMD EPYC)."]}}